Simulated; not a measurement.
{"formula": "AgTe", "space_group": "Pnma", "property": "band gap", "method": {"name": "HSE06, without phonons or spin–orbit coupling, but for the values that name the coupling", "program": "dft", "known_error": "In our tests on 80 compounds of Cu or Ag, HSE06 missed the measured gap by 0.35 eV on average, and was usually too narrow."}, "notes": ["HSE06's band edges were sought on its k-mesh, at points where the ground state's bands lie at or near their edges, and where its own levels pointed to a narrower gap. So a place that symmetry doesn't fix is usually taken from those bands, and is only rough.", "The change that spin–orbit coupling makes to the gap is from HSE06 made self-consistent with it.", "Coordinates of k are in the reciprocal axes of the conventional cell."], "caution": "The crystal's structure or ground state is in some doubt; see the notes after the results.", "structure": {"cell": {"a": 19.889, "b": 8.942, "c": 4.656}, "sites": [["Ag", "4c", 0.0579, 0.25, 0.2106], ["Ag", "4c", 0.3457, 0.25, 0.2152], ["Ag", "8d", 0.0688, 0.0039, 0.6088], ["Te", "4c", 0.2402, 0.25, 0.8106], ["Te", "4c", 0.4747, 0.25, 0.7989], ["Te", "8d", 0.1586, 0.0227, 0.069]], "relaxed_in": "r²SCAN+rVV10", "starting_structure": "a measured one from the Crystallography Open Database"}, "values": {"band_gap_eV": 0.84, "gap_type": "indirect, but nearly direct", "valence_top_at": "near k = (0, 0, 0.11)", "conduction_bottom_at": "Γ", "least_direct_gap_eV": 0.86, "least_direct_gap_at": "Γ", "band_gap_with_spin_orbit_eV": 0.74, "gap_type_with_spin_orbit": "direct, or nearly so", "least_direct_gap_with_spin_orbit_eV": 0.74}, "measured": ["Measured: band gap 0.73 eV (orthorhombic)."], "ground_state": {"method": "r²SCAN+rVV10", "program": "dft", "energy_above_hull_meV_per_atom": 8, "band_gap_eV": 0.54, "band_gap_with_spin_orbit_eV": 0.49, "magnetic_order": "none"}, "notes_on_the_results": {"notes": ["At their nearest, the two edges' k-points lie 0.15 Å⁻¹ apart.", "The remaining notes are on the crystal's structure and ground state.", "Learned potentials relaxed some other structures of this formula and put them higher, and DFT didn't calculate them, so one may still be lower."]}, "run_times": {"this_property": ["HSE06 single point with band energies (32 atoms, 15 k-points, bands at 9 k-points): 2.1 min on 32 vCPUs (AMD EPYC).", "HSE06 single point (32 atoms, 15 k-points): 6.9 min on 32 vCPUs (Intel Xeon).", "HSE06 single point with band energies (32 atoms, 6 k-points, bands at 1 k-point): 27 s on 32 vCPUs (AMD EPYC).", "HSE06+SOC single point with band energies (32 atoms, 6 k-points, bands at 1 k-point): 3.0 min on 32 vCPUs (AMD EPYC).", "Together these used 6.6 vCPU-hours."]}}